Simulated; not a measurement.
{"material": "amorphous Ti₀.₇Mg₀.₃O₁.₀₃N₀.₄₄ on GaN", "family": "amorphous insulators on GaN and silicon carbide", "design": {"channel": "GaN", "host": "Ti", "guest": "Mg", "share": 0.3, "nitrogen": 0.3}, "what": "one cell of amorphous Ti₀.₇Mg₀.₃O₁.₀₃N₀.₄₄", "formula": "Mg14Ti32N20O48", "method": "Quenched from the melt with the learned potential PET-MAD, which also gave the vibrations, and relaxed with its cell in r²SCAN (our DFT code). The gap with vibrations is from one snapshot, so its difference from the gap at rest is noisy. A gap is at Γ. It passes over one filled level for every 20 anions, and up to as many empty ones that are spread over fewer than ten atoms. The optical permittivity is from r²SCAN in VASP.", "check_against_measurements": {"summary": "Barriers for holes were compared with 18 photoemission values from three groups, mostly of simple oxides on GaN. A change of insulator within one group's values was 0.63 eV off, against 1.03 eV for predicting no change, but among the metal oxides alone it was hardly better than predicting no change. Barriers for electrons failed the same check (1.6 eV off, no better than no change), and oxynitrides, the interface's own dipole and the other properties are unchecked.", "properties": {"barrier for holes": {"bar": "missed, with an error in a change of 0.63 eV, where 0.5 was allowed and predicting no change gives 1.03", "least_change_taken_as_resolved": "0.65 eV"}}, "failed": {"barrier for electrons": "an error in a change of 1.63 eV, against a bar of 0.50 and 1.60 for predicting no change"}}, "known_limit": "Against 12 measured cases on GaN and SiC, ten of this method's conduction edges were within about 0.8 eV, as often high as low. MgO's was about 3 eV too low, and that of an oxide of Al and Ti 1.5 eV too high. So a change in the barrier for electrons between insulators was no better than predicting none.", "caveats": ["By our own rule, a cell is partly crystallised if its cations' strongest Bragg peak is over half a perfect crystal's. Glassy ones have 0.15 to 0.4 of it, and some lie between.", "The hybrid's gaps of these glasses can miss those of real films by about 2 eV either way. Silica's is 9.9 eV against a measured 8.9 (Afanas'ev and Stesmans, 2000), and MgO's barriers on GaN are 2.3 eV for holes and 0.1 for electrons, against a measured 1.2 and 2.8 (Supardan and colleagues, 2019)."], "quench_ps": 14.4, "partly_crystallised": false, "gap_ev": {"r2scan": 2.675, "hse06": 3.555, "dielectric_dependent_pbe0": 3.867, "dielectric_dependent_pbe0_with_vibrations": 3.709}, "cations": {"Mg": {"anions_around": 4.786, "median_bond_angstrom": 2.057}, "Ti": {"anions_around": 5.25, "median_bond_angstrom": 1.937}}, "largest_force_left_ev_angstrom": 0.041, "structure_from_learned_potential": {"lattice_angstrom": [[11.28, 0.0, 0.0], [0.0, 11.28, 0.0], [0.0, 0.0, 11.28]], "sites_fractional": [["Mg", 0.0276, 0.7098, 0.7152], ["O", 0.3216, 0.5069, 0.7169], ["O", 0.7474, 0.8794, 0.2112], ["O", 0.6131, 0.8656, 0.7276], ["N", 0.553, 0.4292, 0.5566], ["O", 0.3635, 0.1517, 0.9525], ["Mg", 0.1921, 0.5145, 0.4346], ["Mg", 0.1673, 0.3999, 0.7045], ["N", 0.2154, 0.4085, 0.1634], ["Ti", 0.5971, 0.9599, 0.2309], ["N", 0.945, 0.0827, 0.4319], ["O", 0.3477, 0.8257, 0.6928], ["Ti", 0.2943, 0.5532, 0.1486], ["Ti", 0.1691, 0.781, 0.9446], ["Ti", 0.7984, 0.5351, 0.8202], ["O", 0.025, 0.3124, 0.7699], ["O", 0.9051, 0.5291, 0.9511], ["Ti", 0.1312, 0.7634, 0.4449], ["O", 0.227, 0.3531, 0.9095], ["O", 0.2044, 0.0292, 0.2649], ["Ti", 0.2844, 0.6702, 0.6633], ["Mg", 0.0772, 0.0185, 0.1372], ["N", 0.7833, 0.351, 0.7673], ["O", 0.3205, 0.3945, 0.4528], ["Mg", 0.3308, 0.9692, 0.9934], ["Ti", 0.5332, 0.1054, 0.9628], ["O", 0.7041, 0.4136, 0.1781], ["N", 0.1686, 0.1586, 0.4665], ["O", 0.8263, 0.4846, 0.486], ["N", 0.5694, 0.5783, 0.3823], ["O", 0.657, 0.128, 0.5694], ["N", 0.8999, 0.0842, 0.1492], ["O", 0.8577, 0.05, 0.6891], ["O", 0.1861, 0.6577, 0.8036], ["Ti", 0.2861, 0.2767, 0.0682], ["Ti", 0.2983, 0.2465, 0.5304], ["O", 0.3225, 0.5988, 0.3133], ["N", 0.1552, 0.6573, 0.5656], ["O", 0.9237, 0.7348, 0.0897], ["Ti", 0.4201, 0.7125, 0.3974], ["Mg", 0.3634, 0.2745, 0.8248], ["O", 0.6438, 0.0572, 0.0778], ["Ti", 0.9043, 0.9503, 0.5499], ["N", 0.07, 0.4114, 0.5367], ["N", 0.406, 0.5417, 0.023], ["N", 0.1696, 0.6355, 0.05], ["Ti", 0.5478, 0.5897, 0.9633], ["Mg", 0.9277, 0.9472, 0.8241], ["O", 0.0441, 0.8237, 0.847], ["O", 0.1664, 0.9216, 0.0272], ["Mg", 0.7676, 0.7896, 0.0226], ["Ti", 0.4524, 0.8249, 0.8076], ["Ti", 0.8292, 0.4113, 0.059], ["Ti", 0.4776, 0.437, 0.4023], ["O", 0.9009, 0.2609, 0.583], ["Ti", 0.7202, 0.7494, 0.6976], ["N", 0.1496, 0.1955, 0.0801], ["O", 0.0041, 0.3025, 0.3175], ["Ti", 0.6945, 0.7709, 0.3806], ["Ti", 0.6733, 0.5518, 0.5162], ["Mg", 0.6772, 0.0282, 0.7133], ["O", 0.5669, 0.292, 0.3552], ["Ti", 0.025, 0.2434, 0.4634], ["O", 0.497, 0.6581, 0.8154], ["O", 0.2672, 0.2622, 0.6839], ["O", 0.6733, 0.5676, 0.6963], ["O", 0.4753, 0.4446, 0.2174], ["N", 0.6215, 0.1555, 0.8303], ["O", 0.7621, 0.6925, 0.8566], ["N", 0.6868, 0.0727, 0.3178], ["N", 0.0605, 0.8986, 0.5223], ["O", 0.8047, 0.9438, 0.9439], ["N", 0.5426, 0.8172, 0.328], ["O", 0.0395, 0.6623, 0.3502], ["O", 0.6232, 0.6815, 0.0707], ["O", 0.9483, 0.1289, 0.8875], ["Ti", 0.5817, 0.1397, 0.4292], ["N", 0.9485, 0.484, 0.1734], ["Ti", 0.848, 0.0168, 0.2905], ["Ti", 0.6531, 0.313, 0.8812], ["Ti", 0.3576, 0.0698, 0.2497], ["O", 0.0079, 0.9192, 0.2769], ["O", 0.3892, 0.2199, 0.1958], ["Ti", 0.0026, 0.6002, 0.0664], ["Ti", 0.9255, 0.4281, 0.6064], ["O", 0.8685, 0.8214, 0.6731], ["O", 0.4458, 0.192, 0.5412], ["O", 0.6845, 0.478, 0.9493], ["O", 0.7687, 0.2612, 0.0053], ["O", 0.4654, 0.0382, 0.3631], ["O", 0.8169, 0.8839, 0.429], ["O", 0.7859, 0.6575, 0.2988], ["Mg", 0.9208, 0.7716, 0.2587], ["Ti", 0.069, 0.2471, 0.93], ["O", 0.5412, 0.2773, 0.0247], ["N", 0.6902, 0.7178, 0.5362], ["Ti", 0.0613, 0.3407, 0.1702], ["N", 0.5138, 0.3771, 0.7923], ["Mg", 0.9111, 0.5366, 0.3421], ["O", 0.9268, 0.56, 0.714], ["Ti", 0.0963, 0.0131, 0.4005], ["Mg", 0.5782, 0.2673, 0.6465], ["Ti", 0.5625, 0.3221, 0.1837], ["Mg", 0.27, 0.5359, 0.9001], ["N", 0.9757, 0.3272, 0.0234], ["O", 0.3326, 0.8036, 0.9246], ["O", 0.2835, 0.8081, 0.4045], ["O", 0.4346, 0.9829, 0.1389], ["Mg", 0.6441, 0.5786, 0.2162], ["Ti", 0.8875, 0.2208, 0.7452], ["O", 0.4824, 0.964, 0.8934], ["Ti", 0.8073, 0.0906, 0.02], ["Ti", 0.4949, 0.5061, 0.698], ["O", 0.4153, 0.6479, 0.5521]]}, "structure_after_r2scan": {"lattice_angstrom": [[11.014, -0.068, -0.022], [-0.068, 11.302, 0.161], [-0.022, 0.161, 11.504]], "sites_fractional": [["Mg", 0.0258, 0.7161, 0.7149], ["O", 0.3197, 0.5093, 0.7184], ["O", 0.75, 0.8783, 0.2305], ["O", 0.6106, 0.8703, 0.7203], ["N", 0.5468, 0.4297, 0.554], ["O", 0.3635, 0.1421, 0.9535], ["Mg", 0.1812, 0.5254, 0.4339], ["Mg", 0.1709, 0.3984, 0.7067], ["N", 0.2188, 0.4044, 0.1574], ["Ti", 0.5971, 0.9608, 0.2349], ["N", 0.9443, 0.0875, 0.4314], ["O", 0.346, 0.8288, 0.6894], ["Ti", 0.3017, 0.5509, 0.1449], ["Ti", 0.166, 0.7811, 0.9453], ["Ti", 0.7988, 0.5314, 0.8143], ["O", 0.0299, 0.3086, 0.7733], ["O", 0.9036, 0.5303, 0.9469], ["Ti", 0.1212, 0.7677, 0.4445], ["O", 0.2333, 0.3504, 0.9113], ["O", 0.2003, 0.0353, 0.2726], ["Ti", 0.282, 0.6738, 0.6622], ["Mg", 0.0788, 0.0063, 0.147], ["N", 0.7869, 0.3553, 0.7715], ["O", 0.3143, 0.4045, 0.4448], ["Mg", 0.3331, 0.9621, 0.9975], ["Ti", 0.5362, 0.0984, 0.964], ["O", 0.7015, 0.4155, 0.1723], ["N", 0.1655, 0.1672, 0.4695], ["O", 0.8272, 0.4809, 0.487], ["N", 0.5706, 0.578, 0.3792], ["O", 0.6545, 0.1311, 0.5679], ["N", 0.9042, 0.0789, 0.1554], ["O", 0.8592, 0.0514, 0.6949], ["O", 0.1849, 0.6604, 0.8019], ["Ti", 0.2905, 0.2762, 0.066], ["Ti", 0.2939, 0.2582, 0.5297], ["O", 0.323, 0.6064, 0.3018], ["N", 0.1478, 0.6646, 0.5681], ["O", 0.9302, 0.7321, 0.0862], ["Ti", 0.4152, 0.7127, 0.3952], ["Mg", 0.3633, 0.266, 0.8266], ["O", 0.646, 0.0541, 0.0823], ["Ti", 0.9017, 0.9532, 0.5572], ["N", 0.0744, 0.4093, 0.5439], ["N", 0.4133, 0.5437, 0.0178], ["N", 0.1753, 0.6313, 0.0457], ["Ti", 0.5564, 0.5964, 0.9588], ["Mg", 0.9278, 0.953, 0.8298], ["O", 0.0405, 0.8252, 0.8477], ["O", 0.1651, 0.9147, 0.0344], ["Mg", 0.7768, 0.7792, 0.0048], ["Ti", 0.4529, 0.8266, 0.8033], ["Ti", 0.8253, 0.4093, 0.0539], ["Ti", 0.4773, 0.4366, 0.3981], ["O", 0.8987, 0.2615, 0.5895], ["Ti", 0.7142, 0.7489, 0.6938], ["N", 0.1522, 0.1928, 0.083], ["O", 0.0038, 0.3264, 0.3253], ["Ti", 0.6966, 0.7693, 0.3797], ["Ti", 0.6731, 0.5506, 0.514], ["Mg", 0.675, 0.0323, 0.7122], ["O", 0.5713, 0.2961, 0.3497], ["Ti", 0.0191, 0.2495, 0.4656], ["O", 0.496, 0.6645, 0.8121], ["O", 0.2736, 0.2641, 0.6837], ["O", 0.6688, 0.566, 0.6941], ["O", 0.4692, 0.4463, 0.2152], ["N", 0.6273, 0.1528, 0.834], ["O", 0.7542, 0.6902, 0.8516], ["N", 0.6875, 0.0753, 0.3169], ["N", 0.061, 0.9046, 0.5306], ["O", 0.8079, 0.943, 0.9517], ["N", 0.54, 0.8173, 0.3308], ["O", 0.0448, 0.649, 0.3531], ["O", 0.6328, 0.6807, 0.069], ["O", 0.9477, 0.1297, 0.8933], ["Ti", 0.583, 0.1432, 0.4257], ["N", 0.9452, 0.4819, 0.1672], ["Ti", 0.8504, 0.0128, 0.298], ["Ti", 0.6469, 0.3122, 0.8797], ["Ti", 0.3576, 0.0684, 0.2491], ["O", 0.0099, 0.9077, 0.2936], ["O", 0.3947, 0.2184, 0.1939], ["Ti", 0.0044, 0.5944, 0.0616], ["Ti", 0.9267, 0.4292, 0.6091], ["O", 0.8664, 0.8213, 0.6745], ["O", 0.4414, 0.1982, 0.5261], ["O", 0.6814, 0.475, 0.9449], ["O", 0.769, 0.2588, 0.0075], ["O", 0.4655, 0.0389, 0.3623], ["O", 0.8094, 0.8901, 0.4431], ["O", 0.7896, 0.6545, 0.302], ["Mg", 0.9273, 0.7615, 0.2515], ["Ti", 0.0714, 0.2471, 0.9351], ["O", 0.5377, 0.278, 0.0222], ["N", 0.6919, 0.7143, 0.535], ["Ti", 0.0634, 0.3356, 0.1707], ["N", 0.5127, 0.3702, 0.7842], ["Mg", 0.9112, 0.5205, 0.3369], ["O", 0.9285, 0.5607, 0.7121], ["Ti", 0.0981, 0.0197, 0.4107], ["Mg", 0.5709, 0.2669, 0.6398], ["Ti", 0.5567, 0.3236, 0.18], ["Mg", 0.2724, 0.5381, 0.8975], ["N", 0.9808, 0.3322, 0.0228], ["O", 0.3298, 0.8063, 0.9197], ["O", 0.2748, 0.809, 0.4018], ["O", 0.4319, 0.9782, 0.1433], ["Mg", 0.6473, 0.5791, 0.2149], ["Ti", 0.8869, 0.2217, 0.7499], ["O", 0.491, 0.9579, 0.8988], ["Ti", 0.812, 0.0888, 0.0251], ["Ti", 0.494, 0.5033, 0.6932], ["O", 0.4103, 0.6476, 0.548]]}, "run_times": ["r²SCAN and HSE06 on the channel's crystal in our DFT code (4 atoms): 11 s on 16 vCPUs (Intel Xeon).", "melt, quench and vibrations of the glass with PET-MAD, 6 runs (114 atoms): 1,629 to 2,226 s each on 4 vCPUs (AMD EPYC).", "r²SCAN relaxation of the glass in our DFT code, 6 runs (114 atoms): 280 to 629 s each on 16 vCPUs (Intel Xeon).", "levels of the glass in our DFT code, once with HSE06 and twice with dielectric-dependent PBE0, 6 runs (114 atoms): 510 to 797 s each on 16 vCPUs (Intel Xeon).", "melt and quench of the insulator on the channel with PET-MAD, 10 runs (297 atoms): 1,094 to 1,986 s each on 16 vCPUs (AMD EPYC).", "r²SCAN relaxation of the stack in our DFT code, 10 runs (387 atoms): 477 to 1,007 s each on 16 vCPUs (Intel Xeon)."]}